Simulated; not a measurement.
{"material": "amorphous SiO₂/largely crystalline HfO₂ with an oxide layer of 75% Na and 25% Li", "family": "dipole layers between amorphous silica and largely crystalline hafnia", "design": {"dopant": "Li", "codopant": "Na", "share": 75}, "added_cations_1e14_per_cm2": {"Li": 1.81, "Na": 5.44}, "method": "Learned potentials made this structure. NEP89 quenched the two films, and PET-MAD relaxed them, and then, with every mass set to 25 u, melted the middle of the stack at 5000 K, held it at 3200 K for 4.5 ps, cooled it to 1400 K in 9 ps and then to 100 K, and relaxed it. r²SCAN at 500 eV (PAW, Γ point, dipole correction) then relaxed it for up to 12 steps, towards 0.12 eV/Å. Atoms tagged 0 stayed where the potentials put them, and those tagged 2 moved as one body. The undoped stacks' and crystalline oxides' values were calculated beforehand in the DFT code, with the same PAW files. A threshold shift is the vacuum step of a blank, which is the same stack with a layer of HfO₂, less this stack's.", "check_against_measurements": "This method missed its check: for six elements, differences between mean shifts were 0.32 V off, where 0.25 was allowed and predicting no change gives 0.44. That supports a large change's direction, and not its size. The other quantities are unchecked. No measured shift was compared for Li. No measured shift was compared for Na.", "limits": "There is no silicon channel, gate metal or fixed charge, and the layer was put at the interface by hand. The potentials have no explicit long-range electrostatics. PET-MAD's energies favour large dipoles more than r²SCAN's do, so it probably exaggerates differences between layers. The slab's free faces can set its gap. The melt's height is fixed by an assumed volume for each oxide, which the added thickness mostly repeats.", "note": "This is one small glass. Its step scatters from glass to glass by 0.6 to 1.2 V, depending on the layer, so only the mean of many is a prediction. A state's shares are as the DFT code divides it among the atoms, and another division would give other shares.", "zero_of_the_shifts": "The blank only adds HfO₂ to HfO₂, which should shift nothing, yet its vacuum step lies 0.26 ± 0.05 V from that of the stack with no layer, for an unknown cause. So the zero of these shifts is unsure by about that much, and those from the blank were mostly more negative than the measured ones.", "threshold_shift_of_all_cells_V": {"mean": -1.454, "standard_error": 0.088, "cells": 125, "mean_from_the_stack_with_no_layer": -1.189}, "r2SCAN": {"vacuum_step_hafnia_less_silica_eV": 0.526, "slab_gap_eV": 3.522, "highest_filled_state_shares": {"O": 0.93, "Si": 0.0, "Hf": 0.06, "Li": 0.0, "Na": 0.01}, "lowest_empty_state_shares": {"O": 0.67, "Si": 0.22, "Hf": 0.01, "Li": 0.01, "Na": 0.09}, "threshold_shift_V": -1.865, "largest_force_left_eV_per_angstrom": 0.551, "dopants": {"Li": {"effective_coordination_number": 2.68, "oxygen_bond_angstrom": 1.887, "share_of_its_oxygens_on_Si": 0.2, "share_of_its_oxygens_on_Hf": 0.8}, "Na": {"effective_coordination_number": 3.61, "oxygen_bond_angstrom": 2.408, "share_of_its_oxygens_on_Si": 0.55, "share_of_its_oxygens_on_Hf": 0.75}}, "Si_O_Si_bridges": 42, "oxygens_on_one_Si": 12, "O_O_bonds": 0}, "structure_from_the_learned_potentials": {"cell_angstrom": [10.5, 10.5, 28.0], "elements": "O Si O O O O Si O O O Si O O O Si O O Si O Si O Si O O O Si O Si Si O Si Si O O O O Si O O O O O Si O O O O O Si Si Si Si O O O O O O O O Si O O Si Si Si O O Si O Si O Hf O O O Hf Hf Hf O O O Hf Hf O O O Hf Hf O O Hf O O O O Hf O O Hf Hf Hf O O O O O O Hf O Hf O O O O O Hf O Hf Hf O Hf O Hf O O O O O O Hf O Hf O O O O O Hf Hf O O O O Li Na Na Li O Na O O Na O Na Na", "tags": "101011110110010110111010100010111101110000100001001010100100000101101100222222211122122112121111122112221122211121212121212121212211221212111211111111111111", "positions_angstrom": [[7.037, 1.174, 11.104], [9.276, 6.598, 8.721], [1.441, 10.363, 10.355], [2.996, 5.014, 5.004], [8.207, 3.428, 10.232], [8.064, 7.377, 13.904], [10.032, 5.359, 15.777], [0.037, 0.523, 12.462], [1.563, 6.036, 6.735], [8.603, 6.18, 10.095], [0.318, 0.938, 10.967], [9.256, 2.443, 7.289], [2.486, 1.594, 8.729], [6.847, 8.413, 16.04], [8.118, 1.306, 7.178], [9.49, 1.09, 10.055], [3.521, 5.933, 11.843], [5.619, 5.34, 8.275], [4.395, 3.422, 11.706], [2.864, 0.421, 9.76], [7.919, 5.243, 12.246], [3.418, 9.474, 7.258], [2.852, 1.862, 13.285], [8.483, 7.932, 8.203], [5.353, 1.306, 13.012], [4.455, 5.193, 5.707], [5.246, 6.572, 5.345], [1.819, 4.564, 6.072], [6.977, 1.3, 12.765], [4.248, 5.209, 7.365], [4.038, 1.902, 12.244], [1.028, 3.768, 10.134], [9.556, 4.6, 14.424], [10.404, 4.609, 10.999], [0.328, 7.123, 8.668], [4.177, 8.436, 11.558], [8.26, 7.899, 15.462], [2.503, 4.428, 10.104], [0.644, 3.569, 8.576], [4.739, 2.2, 7.421], [10.146, 8.079, 6.294], [4.772, 8.794, 6.683], [7.179, 6.095, 13.453], [6.522, 4.073, 7.756], [7.016, 1.912, 6.144], [3.622, 9.763, 8.861], [6.17, 6.789, 7.803], [7.707, 0.026, 13.377], [5.922, 2.996, 6.665], [5.887, 7.631, 6.43], [8.02, 1.812, 10.0], [8.675, 8.676, 6.777], [3.86, 0.932, 10.911], [8.685, 10.321, 6.826], [1.101, 2.37, 10.951], [0.257, 4.085, 5.969], [2.465, 3.141, 6.593], [9.137, 6.685, 16.164], [2.119, 8.528, 7.112], [7.323, 1.287, 8.592], [10.026, 3.853, 7.422], [3.101, 0.407, 6.525], [5.366, 3.873, 5.405], [4.249, 7.252, 12.604], [0.922, 7.451, 7.174], [8.752, 4.805, 10.972], [5.747, 6.666, 12.908], [9.201, 5.213, 7.822], [3.922, 4.731, 10.86], [5.112, 5.176, 9.811], [3.167, 1.871, 7.273], [7.318, 8.254, 5.94], [9.851, 2.386, 21.466], [8.496, 9.39, 22.927], [3.246, 5.885, 22.936], [8.496, 5.885, 22.928], [9.864, 5.884, 21.459], [7.194, 4.133, 22.565], [9.864, 9.387, 21.458], [9.421, 5.831, 19.364], [4.172, 3.894, 17.416], [7.47, 9.629, 18.769], [1.949, 7.635, 22.566], [7.201, 7.636, 22.558], [1.147, 5.522, 15.59], [8.438, 0.65, 20.976], [6.046, 2.388, 22.994], [8.009, 3.329, 15.068], [5.305, 5.794, 17.57], [3.188, 4.128, 20.985], [0.974, 10.231, 14.814], [1.941, 0.638, 22.573], [4.357, 5.691, 15.737], [9.64, 2.508, 19.392], [4.112, 7.667, 17.267], [9.458, 1.855, 15.182], [2.776, 7.689, 18.822], [0.794, 2.386, 22.996], [5.717, 4.133, 21.181], [2.897, 4.121, 18.945], [8.618, 4.185, 18.776], [4.612, 5.886, 21.464], [0.468, 4.133, 21.183], [6.056, 5.891, 22.986], [2.436, 0.616, 16.854], [9.498, 4.216, 16.885], [3.2, 7.638, 20.982], [5.716, 0.64, 21.182], [4.599, 2.387, 21.473], [4.555, 2.294, 19.386], [8.586, 0.745, 18.849], [1.947, 5.833, 18.586], [6.057, 9.384, 22.988], [7.624, 2.094, 17.884], [5.726, 7.637, 21.17], [6.926, 5.061, 14.649], [7.194, 0.638, 22.565], [6.726, 4.406, 18.048], [4.611, 9.387, 21.466], [9.567, 0.162, 14.276], [3.237, 2.389, 22.954], [5.897, 8.974, 17.8], [8.438, 4.127, 20.977], [5.683, 2.495, 17.587], [0.804, 5.889, 22.99], [9.288, 9.15, 15.534], [3.245, 9.389, 22.938], [2.011, 2.372, 18.812], [0.468, 0.64, 21.182], [3.186, 0.649, 20.987], [2.765, 6.76, 15.653], [1.642, 7.91, 16.878], [1.943, 4.133, 22.572], [8.488, 2.388, 22.945], [6.535, 7.153, 18.31], [0.478, 7.636, 21.173], [4.357, 5.826, 19.342], [8.451, 7.638, 20.972], [3.214, 0.662, 18.738], [1.003, 9.774, 16.792], [10.055, 0.19, 17.76], [0.804, 9.383, 22.989], [5.027, 0.538, 17.431], [1.861, 9.512, 18.86], [1.828, 0.299, 13.364], [4.142, 0.791, 15.274], [2.304, 7.822, 10.439], [8.16, 7.341, 19.148], [4.419, 9.298, 19.328], [0.775, 3.248, 13.728], [3.285, 7.527, 13.891], [7.672, 2.665, 13.201], [0.419, 2.333, 17.242], [6.177, 2.618, 15.639], [5.704, 9.714, 10.744], [4.898, 4.05, 14.416]]}, "structure_after_r2SCAN": {"cell_angstrom": [10.5, 10.5, 28.0], "elements": "O Si O O O O Si O O O Si O O O Si O O Si O Si O Si O O O Si O Si Si O Si Si O O O O Si O O O O O Si O O O O O Si Si Si Si O O O O O O O O Si O O Si Si Si O O Si O Si O Hf O O O Hf Hf Hf O O O Hf Hf O O O Hf Hf O O Hf O O O O Hf O O Hf Hf Hf O O O O O O Hf O Hf O O O O O Hf O Hf Hf O Hf O Hf O O O O O O Hf O Hf O O O O O Hf Hf O O O O Li Na Na Li O Na O O Na O Na Na", "tags": "101011110110010110111010100010111101110000100001001010100100000101101100222222211122122112121111122112221122211121212121212121212211221212111211111111111111", "positions_angstrom": [[7.182, 0.968, 11.121], [9.276, 6.598, 8.721], [1.518, 10.307, 10.343], [2.996, 5.014, 5.004], [8.319, 3.29, 10.176], [8.067, 6.858, 13.973], [10.23, 4.879, 15.836], [0.137, 0.33, 12.461], [1.563, 6.036, 6.735], [8.621, 6.1, 10.097], [0.367, 0.83, 10.98], [9.256, 2.443, 7.289], [2.486, 1.594, 8.729], [7.178, 8.125, 16.107], [8.118, 1.306, 7.178], [9.559, 0.925, 10.017], [3.525, 5.863, 11.827], [5.619, 5.34, 8.275], [4.602, 3.368, 11.546], [2.927, 0.431, 9.773], [7.952, 4.931, 12.232], [3.418, 9.474, 7.258], [3.046, 2.057, 13.288], [8.483, 7.932, 8.203], [5.54, 1.318, 13.005], [4.455, 5.193, 5.707], [5.246, 6.572, 5.345], [1.819, 4.564, 6.072], [7.157, 1.072, 12.771], [4.248, 5.209, 7.365], [4.222, 1.916, 12.229], [1.068, 3.699, 10.134], [9.747, 4.225, 14.432], [10.464, 4.58, 10.979], [0.328, 7.123, 8.668], [4.358, 8.296, 12.33], [8.502, 7.443, 15.443], [2.558, 4.311, 10.111], [0.644, 3.569, 8.576], [4.739, 2.2, 7.421], [10.146, 8.079, 6.294], [4.772, 8.794, 6.683], [7.194, 5.556, 13.558], [6.522, 4.073, 7.756], [7.016, 1.912, 6.144], [3.622, 9.763, 8.861], [6.17, 6.789, 7.803], [7.716, -0.303, 13.397], [5.922, 2.996, 6.665], [5.887, 7.631, 6.43], [8.091, 1.67, 10.007], [8.675, 8.676, 6.777], [3.881, 0.897, 10.96], [8.685, 10.321, 6.826], [1.075, 2.301, 10.955], [0.257, 4.085, 5.969], [2.465, 3.141, 6.593], [9.374, 6.239, 16.187], [2.119, 8.528, 7.112], [7.323, 1.287, 8.592], [10.026, 3.853, 7.422], [3.101, 0.407, 6.525], [5.366, 3.873, 5.405], [4.279, 6.852, 12.981], [0.922, 7.451, 7.174], [8.808, 4.671, 10.94], [5.757, 6.138, 13.06], [9.201, 5.213, 7.822], [3.978, 4.682, 10.848], [5.126, 5.235, 9.8], [3.167, 1.871, 7.273], [7.318, 8.254, 5.94], [10.388, 1.744, 21.582], [9.034, 8.748, 23.042], [3.783, 5.244, 23.052], [9.033, 5.243, 23.044], [10.401, 5.242, 21.575], [7.732, 3.491, 22.681], [10.401, 8.745, 21.573], [9.984, 5.158, 19.439], [4.713, 3.226, 17.459], [8.151, 8.955, 18.901], [2.486, 6.993, 22.682], [7.738, 6.994, 22.673], [1.347, 4.898, 15.663], [8.975, 0.008, 21.092], [6.584, 1.746, 23.11], [8.316, 2.851, 15.128], [5.783, 5.2, 17.693], [3.725, 3.486, 21.101], [1.238, 10.014, 14.837], [2.479, -0.004, 22.689], [4.778, 5.165, 15.912], [10.226, 1.903, 19.477], [4.654, 7.127, 17.477], [9.616, 1.333, 15.395], [3.328, 7.21, 18.955], [1.331, 1.744, 23.112], [6.254, 3.491, 21.297], [3.494, 3.433, 19.019], [9.084, 3.536, 18.938], [5.149, 5.244, 21.58], [1.005, 3.491, 21.299], [6.593, 5.249, 23.102], [3.179, -0.119, 16.848], [9.723, 3.71, 16.9], [3.738, 6.996, 21.098], [6.253, -0.002, 21.297], [5.137, 1.745, 21.589], [5.02, 1.735, 19.494], [9.222, 0.117, 18.95], [2.729, 5.184, 18.256], [6.594, 8.742, 23.103], [8.103, 1.456, 18.211], [6.264, 6.995, 21.286], [7.044, 4.454, 14.698], [7.732, -0.003, 22.681], [7.198, 3.768, 18.167], [5.148, 8.746, 21.581], [9.8, -0.188, 14.277], [3.775, 1.747, 23.07], [6.472, 8.363, 18.037], [8.976, 3.485, 21.093], [6.221, 1.861, 17.744], [1.342, 5.247, 23.106], [9.601, 8.597, 15.203], [3.782, 8.747, 23.054], [2.538, 1.756, 18.735], [1.005, -0.002, 21.298], [3.724, 0.008, 21.103], [3.023, 5.938, 16.113], [2.082, 7.43, 17.036], [2.48, 3.491, 22.688], [9.025, 1.746, 23.061], [7.146, 6.51, 18.302], [1.016, 6.994, 21.289], [4.906, 5.172, 19.482], [8.988, 6.996, 21.088], [3.748, 0.058, 18.812], [1.584, 9.31, 16.721], [10.618, -0.317, 17.677], [1.341, 8.741, 23.105], [5.638, -0.11, 17.672], [2.395, 8.994, 18.991], [2.112, 0.472, 13.595], [5.459, -0.349, 15.411], [2.51, 8.073, 11.023], [8.762, 6.733, 19.223], [4.932, 8.661, 19.479], [1.32, 3.689, 13.582], [3.322, 6.761, 14.258], [8.085, 2.272, 13.219], [0.824, 1.909, 17.177], [6.632, 1.916, 15.772], [6.586, 8.722, 12.014], [4.953, 3.219, 14.992]]}, "run_times": ["melt and quench of 2 cells with the learned potential PET-MAD, 64 runs (156 atoms): 2,071 to 7,393 s each on 4 vCPUs (AMD EPYC, Intel Xeon).", "r²SCAN relaxation, 126 runs (156 atoms): 105 to 1,042 s each on 16 vCPUs (AMD EPYC, Intel Xeon).", "HSE06 single point, 4 runs (156 atoms): 309 to 415 s each on 16 vCPUs (AMD EPYC)."]}